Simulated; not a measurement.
{"formula": "K2LiAgF6", "space_group": "Fm-3m", "property": "orbital make-up of the electronic states", "method": {"name": "r²SCAN, with Löwdin's projections of the states", "program": "our DFT code", "known_error": "In our tests on 61 crystals, our DFT code and VASP agreed within 0.05 eV on a centre and 1 point on a share nine times in ten, but another choice of orbitals often changes a share by 10 to 60% of itself, and typically moves a centre by 0.1 eV, or by 0.3 for an early metal's d and 0.7 for a metal's p."}, "notes": ["Our DFT code projects the states on free atoms' orbitals, made orthogonal by Löwdin's method, and our own script averages over energy, so counts and shares are approximate.", "A shell's centre is the mean energy of the middle 80% of its filled states, over all its element's atoms, and its marks are the means around their 10% and 90% points. Its count includes its share of the bonds, so a formally empty shell has one too.", "What a shell has below the lowest energy that is counted, as in the 2s bands of N, O and F, is left out, so its count can be short.", "Energies are from the valence-band top, and states are counted down to −12 eV, or −17 for K 3p. A shell may have gaps between its marks, so its centre is a mean and needn't be a level. Weight in a distant band can pull a mark far out, and the centre too.", "The shares of the highest filled and the lowest empty state are means over any states that are degenerate with them. Those within 0.3 eV can differ, since a flatter band nearby can outweigh that state.", "The rest of the states lies in shells that aren't named, such as most elements' outer s, or in no orbital, as between the atoms. Most metals' empty p shells aren't projected on, so their neighbours' counts and shares take in part of that weight.", "The remaining notes are on the crystal's structure and ground state.", "r²SCAN can choose the wrong magnetic order, or give one to a crystal that really has none."], "caution": "The crystal's structure or ground state is in some doubt; see the notes after the results.", "values": {"filled_shells": {"K 3p": {"electrons_per_atom": 6.0, "centre_eV": -10.53, "lower_mark_eV": -10.6, "upper_mark_eV": -10.5}, "Ag 4d": {"electrons_per_atom": 8.9, "centre_eV": -3.79, "lower_mark_eV": -5.6, "upper_mark_eV": -0.8}, "F 2p": {"electrons_per_atom": 5.7, "centre_eV": -2.37, "lower_mark_eV": -4.4, "upper_mark_eV": -1.2}}, "shares_within_0.3_eV_of_the_valence_band_top_percent": {"F 2p": 62, "Ag 4d": 36, "the rest": 2}, "shares_within_0.3_eV_of_the_conduction_band_bottom_percent": {"F 2p": 50, "Ag 4d": 48, "the rest": 3}, "shares_of_the_highest_filled_state_percent": {"F 2p": 64, "Ag 4d": 35, "the rest": 1}, "shares_of_the_lowest_empty_state_percent": {"Ag 4d": 50, "F 2p": 46, "the rest": 4}}, "structure": {"cell": {"a": 8.163}, "sites": [["K", "8c", 0.25, 0.25, 0.25], ["Li", "4a", 0, 0, 0], ["Ag", "4b", 0.5, 0.5, 0.5], ["F", "24e", 0.2468, 0, 0]], "relaxed_in": "r²SCAN", "starting_structure": "a calculated one from the Alexandria database"}, "ground_state": {"method": "r²SCAN", "program": "our DFT code", "energy_above_hull_meV_per_atom": 0, "magnetic_order": "antiferromagnetic"}, "notes_on_the_results": {"notes": ["The highest energy at which K 3p holds most of the states is −10.40 eV, and the next band begins 4.25 eV above that.", "The remaining notes are on the crystal's structure and ground state.", "Without a U, the gap in r²SCAN of a compound with moments on an open d shell can be several times too narrow."]}, "run_times": {"this_property": ["Our DFT code, r²SCAN single point with density of states (20 atoms, 75 k-points, 700-point k-mesh for the density of states, spin-polarised): 28 s on 16 vCPUs (AMD EPYC)."]}}